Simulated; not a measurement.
{"formula": "K3Y(BO3)2", "space_group": "Pnnm", "property": "electronic permittivity and Born charges", "method": {"name": "HSE06 perturbation theory, with the ions held, on the structure from r²SCAN", "program": "dft", "known_error": "In our tests of HSE06 on 19 crystals without moments, the electronic permittivity was typically 2% from the measured one, and at worst 35% too low."}, "notes": ["The indices and the reflectance, at normal incidence, hold well below the gap and above the vibrations, and the polarisability is by Clausius and Mossotti's relation. A single permittivity is a mean over directions, and the single index and the reflectance follow from the mean electronic permittivity. The principal indices are listed lowest first, and the birefringence is their spread.", "Tensors have x along a and y in the plane of a and b, and a Born tensor is that of the atom at its site's listed position, with a row for each direction of the field. An element's sites are numbered in the structure's order.", "The structure's stability wasn't tested in HSE06.", "The remaining notes are on the crystal's structure and ground state.", "The gap in r²SCAN is typically 20 to 30% too narrow, by our tests."], "structure": {"cell": {"a": 6.8, "b": 9.366, "c": 5.533}, "sites": [["K", "2a", 0, 0, 0], ["K", "4g", 0.2286, 0.3322, 0], ["Y", "2d", 0, 0.5, 0.5], ["B", "4g", 0.2366, 0.666, 0], ["O", "4g", 0.3071, 0.8046, 0], ["O", "8h", 0.2002, 0.5968, 0.2164]], "relaxed_in": "r²SCAN", "starting_structure": "a calculated one from the Materials Project"}, "values": {"electronic_permittivity": 2.61, "refractive_index": 1.62, "principal_refractive_indices": [1.566, 1.637, 1.643], "birefringence": 0.076, "reflectance_below_the_gap": 0.055, "electronic_polarisability_Å3_per_formula_unit": 14.7, "electronic_permittivity_tensor": [[2.45, 0, 0], [0, 2.68, 0], [0, 0, 2.7]], "born_charges_e": [{"site": "K1", "mean": 1.17, "tensor": [[1.36, 0.02, 0], [0.02, 1.1, 0], [0, 0, 1.05]]}, {"site": "K2", "mean": 1.15, "tensor": [[1.03, -0.15, 0], [-0.11, 1.21, 0], [0, 0, 1.22]]}, {"site": "Y", "mean": 3.98, "tensor": [[3.86, -0.18, 0], [-0.03, 4.04, 0], [0, 0, 4.04]]}, {"site": "B", "mean": 2.17, "tensor": [[0.76, 1.09, 0], [0.9, 2.75, 0], [0, 0, 3.0]]}, {"site": "O1", "mean": -1.98, "tensor": [[-1.56, -0.95, 0], [-0.89, -2.92, 0], [0, 0, -1.46]]}, {"site": "O2", "mean": -1.96, "tensor": [[-1.42, -0.38, 0.42], [-0.4, -1.81, 0.66], [0.5, 0.66, -2.65]]}]}, "ground_state": {"method": "r²SCAN", "program": "dft", "energy_above_hull_meV_per_atom": 0, "magnetic_order": "none"}, "run_times": {"this_property": ["HSE06 single point (24 atoms, 8 k-points): 13 s on 16 vCPUs (AMD EPYC).", "HSE06 DFPT permittivity and Born charges with their ground state (24 atoms, 8 k-points, further k-points of its own for the field's response): 79 s on 16 vCPUs (AMD EPYC).", "Together these used 25 vCPU-minutes."]}}